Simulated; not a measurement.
{"formula": "Pu2RuPt3Si4", "space_group": "P-4m2", "property": "electric field gradients and quadrupole couplings", "method": {"name": "r²SCAN", "program": "dft", "known_error": "These runs use the DFT code's usual PAW data, as the ground state did."}, "notes": ["The gradients are for atoms at rest. Vzz is the tensor's principal value of largest size. A coupling is the size of eQVzz/h, for the isotope's tabulated quadrupole moment Q (Stone, IAEA, INDC(NDS)-0833, 2021). A site's number counts its element's sites in the structure's order.", "Spin–orbit coupling is left out, which can move the gradients at and beside Pu and Pt. In our tests it moved some heavy elements' by next to nothing, and Bi's in Bi₂Se₃ by over half.", "The remaining notes are on the crystal's structure and ground state.", "A partly filled 5f shell has several states in r²SCAN, and a calculation can end in one that is up to 0.1 eV per atom above the lowest, with another gap and another ranking of the magnetic orders. In our tests, r²SCAN's volumes for metals with moments on plutonium ran from 6% too small to 10% too large.", "The ground state's moments on plutonium are the spins alone, without the orbital moments that spin–orbit coupling brings. The real moments on plutonium, and their order, may be quite different, and in many such metals they vanish.", "DFT can miss strong correlation in the 5f bands of plutonium, so the real states at the Fermi level may be quite different.", "r²SCAN can give a metal moments that are too large, or that the real one lacks, and can choose the wrong order."], "caution": "Some of these results are doubtful; see the notes after them.", "values": {"sites": {"Pu": {"Vzz_1e21_V_per_m2": null}, "Ru": {"Vzz_1e21_V_per_m2": -4.27, "asymmetry": 0.13, "isotope": "101Ru", "quadrupole_coupling_size_MHz": 47.5, "highest_NQR_line_MHz": 14.2}, "Pt1": {"Vzz_1e21_V_per_m2": 3.58, "asymmetry": 0.25, "Vzz_axis": "at 64° to its shortest bond (to Si)"}, "Pt2": {"Vzz_1e21_V_per_m2": -2.74, "asymmetry": 0.56}, "Si1": {"Vzz_1e21_V_per_m2": -2.75, "asymmetry": 0.11}, "Si2": {"Vzz_1e21_V_per_m2": -2.78, "asymmetry": 0.05}, "Si3": {"Vzz_1e21_V_per_m2": 1.57, "asymmetry": 0.22}}}, "structure": {"cell": {"a": 4.173, "c": 9.869}, "sites": [["Pu", "2g", 0, 0.5, 0.2543], ["Ru", "1a", 0, 0, 0], ["Pt", "1b", 0.5, 0.5, 0], ["Pt", "2g", 0, 0.5, 0.6247], ["Si", "1c", 0.5, 0.5, 0.5], ["Si", "1d", 0, 0, 0.5], ["Si", "2g", 0, 0.5, 0.8704]], "relaxed_in": "r²SCAN", "starting_structure": "a calculated one from the Alexandria database"}, "ground_state": {"method": "r²SCAN", "program": "dft", "energy_above_hull_meV_per_atom": 0, "magnetic_order": "antiferromagnetic"}, "notes_on_the_results": {"notes": ["In 10²¹ V/m², Vzz comes out as +23.9 (asymmetry 0.37) at Pu. That isn't given as a value, since the f shell may be partly filled, and this calculation can't be relied on for which of its orbitals are filled.", "At Pt2, a coarser mesh of k-points changes the gradient by 10%.", "By Löwdin's projections in the DFT code, Pt1's d orbitals hold 8.87 electrons, and dxy + dx²−y² − (dxz + dyz)/2 − dz² is −0.10, with z along the axis of Vzz; Pt2's d orbitals hold 8.87 electrons, and dxy + dx²−y² − (dxz + dyz)/2 − dz² is +0.03, with z along the axis of Vzz. These counts move charge from anions to cations, so they compare only between sites with like neighbours, and to about 0.03 electron. A positive imbalance makes Vzz more positive, but uneven p orbitals, which aren't counted, often outweigh it.", "The gradient at Pt1 and Pt2 is what is left of large parts that cancel.", "At Ru, Si1, Si2 and Si3, a coarser mesh of k-points may change the gradient by up to a quarter, or by 0.04 × 10²¹ V/m² where it is small.", "We haven't compared a gradient at Pt1 and Pt2 with measurement, so the known error doesn't cover it.", "The gradients are those of the magnetic state, whose order, uneven filling of the orbitals or slight distortion can give a site a gradient or an asymmetry that the structure's symmetry forbids. Where it makes a site's atoms differ, the largest is given. Vzz runs from −2.74 to +1.90 at Pt2, from −19.9 to +23.9 at Pu and from +1.52 to +1.57 at Si3. An NQR line leaves out the hyperfine field of that order, which would split it.", "The remaining notes are on the crystal's structure and ground state.", "In its magnetic order, a distortion shifts atoms by up to 0.01 Å, which is averaged out in the structure that is given."]}, "run_times": {"this_property": ["r²SCAN single point with electric field gradients (20 atoms, 540 k-points, spin-polarised): 9.3 min on 16 vCPUs (Intel Xeon).", "r²SCAN single point with electric field gradients on a coarser k-mesh as a check (20 atoms, 252 k-points, spin-polarised): 3.6 min on 16 vCPUs (Intel Xeon).", "r²SCAN single point (20 atoms, 252 k-points, spin-polarised): 3.3 min on 16 vCPUs (Intel Xeon).", "Together these used 4.3 vCPU-hours."]}}